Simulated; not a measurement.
{"formula": "Zr2Pt", "space_group": "Pnma", "property": "orbital make-up of the electronic states", "method": {"name": "r²SCAN, with Löwdin's projections of the states", "program": "our DFT code", "known_error": "In our tests on 61 crystals, our DFT code and VASP agreed within 0.05 eV on a centre and 1 point on a share nine times in ten, but another choice of orbitals often changes a share by 10 to 60% of itself, and typically moves a centre by 0.1 eV, or by 0.3 for an early metal's d and 0.7 for a metal's p."}, "notes": ["Our DFT code projects the states on free atoms' orbitals, made orthogonal by Löwdin's method, and our own script averages over energy, so counts and shares are approximate.", "A shell's centre is the mean energy of the middle 80% of its filled states, over all its element's atoms, and its marks are the means around their 10% and 90% points. Its count includes its share of the bonds, so a formally empty shell has one too.", "Energies are from the Fermi level, and states are counted down to −12 eV, or −17 for Zr 4d. A shell may have gaps between its marks, so its centre is a mean and needn't be a level. Weight in a distant band can pull a mark far out, and the centre too.", "Densities of states are of both spins, and are converged to about 5%, except beside narrow peaks and in dips. Those at the Fermi level are averaged over about 0.1 eV, so beside a steep edge they take in its tail.", "The rest of the states lies in shells that aren't named, such as most elements' outer s, or in no orbital, as between the atoms. Most metals' empty p shells aren't projected on, so their neighbours' counts and shares take in part of that weight.", "These states are calculated without spin–orbit coupling, which would split Pt 5d."], "caution": "The crystal's structure or ground state is in some doubt; see the notes after the results.", "values": {"filled_shells": {"Zr 4d": {"electrons_per_atom": 3.0, "centre_eV": -2.44, "lower_mark_eV": -5.1, "upper_mark_eV": -0.5}, "Pt 5d": {"electrons_per_atom": 8.7, "centre_eV": -4.53, "lower_mark_eV": -5.1, "upper_mark_eV": -3.6}}, "states_at_the_fermi_level_per_eV_per_atom": 0.77, "mean_states_per_eV_per_atom_in_ranges_from_the_fermi_level": {"−1.5 to 0 eV": 0.73, "−0.3 to 0 eV": 0.37, "0 to 0.3 eV": 1.33, "0 to 1.5 eV": 1.23}, "shares_at_the_fermi_level_percent": {"Zr 4d": 83, "Pt 5d": 9, "the rest": 8}, "states_at_the_fermi_level_per_eV_per_atom_of_its_element": {"Zr 4d": 0.97, "Pt 5d": 0.21}}, "structure": {"cell": {"a": 6.697, "b": 4.549, "c": 8.223}, "sites": [["Zr", "4c", 0.0091, 0.25, 0.1777], ["Zr", "4c", 0.1565, 0.25, 0.5846], ["Pt", "4c", 0.252, 0.25, 0.9096]], "relaxed_in": "r²SCAN", "starting_structure": "a calculated one from the Alexandria database"}, "ground_state": {"method": "r²SCAN", "program": "our DFT code", "energy_above_hull_meV_per_atom": 16, "magnetic_order": "none"}, "notes_on_the_results": {"notes": ["Within 1.5 eV of the Fermi level the density of states, per eV and atom and averaged over about 0.1 eV, is highest (2.08) at +0.45 eV. It stays above half of that from +0.03 to +0.93 eV. Within 1.5 eV of the Fermi level it is lowest (0.33) at −0.20 eV.", "The remaining notes are on the crystal's structure and ground state.", "The crystal lies 16 meV per atom above another structure of this formula, one built by analogy with a form of Zr₂Ni, in space group I4/mcm."]}, "run_times": {"this_property": ["Our DFT code, r²SCAN single point with density of states (12 atoms, 240 k-points, 1,200-point k-mesh for the density of states): 30 s on 16 vCPUs (AMD EPYC)."]}}